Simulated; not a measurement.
{"property": "hyperfine couplings of a paramagnetic defect, as ESR and ENDOR would see them", "host": "monoclinic HfO₂", "formula": "HfO2", "defect": "La on a site of Hf next to an interstitial H", "symbol": "La_Hf–H_i", "charge": -1, "spin_S": "1/2", "method": "Every coupling is calculated by DFT, and not measured, in the plane-wave PAW program VASP 6.6.1 (a patched build), with the tensors as in Szász, Hornos, Marsman and Gali (Phys. Rev. B 88, 075202). Each is under its method's name: the screened hybrid HSE06; DD-PBE0, an unscreened hybrid with a share of 1/ε∞ = 0.22 of exact exchange (with ε∞ from r²SCAN in our DFT code); the meta-GGA r²SCAN; or the GGA PBEsol. With less exact exchange a trapped carrier tends to spread further. The cell has 144 sites, on r²SCAN's lattice from our DFT code, with the Γ point alone, a cutoff of 400 eV and the PAW files H, Hf_sv, La_GW and O. The starting structure and the spin came from an earlier search over sites, shapes and spins, in r²SCAN and HSE06 in our DFT code. HSE06 relaxed it at that spin, aiming at forces under 0.05 eV/Å. Each method was then made self-consistent at that one structure and spin, from HSE06's orbitals. The contact term includes VASP's perturbative term for the core's polarisation at O, which VASP finds with a GGA's potential in every method. It leaves out the frozen core's polarisation at Hf and La. No quadrupole coupling is given for La and Hf, as the field gradient there depends too much on the PAW file or on spin–orbit coupling. The calculation is scalar-relativistic, with no spin–orbit coupling, and so has no g shift and no orbital term. It has no vibrations either. Nuclear spins, moments and abundances are from EasySpin's table, after Stone (IAEA INDC(NDS)-0658 and 0650).", "lab_check": "Couplings of a host's own d metal, or of a guest like it, with spin in its d shell are hardly checked, and may be as poor as those of other transition metals. For transition-metal guests' own nuclei, the method missed its check against 28 measured couplings: HSE06's median error in a coupling's size was 39%, with 8 within 30%. DD-PBE0's was 39%, r²SCAN's 51% and PBEsol's 48%. Even the 16 d³ and d⁵ ions of V to Fe, which have little orbital moment, were all too small in size in HSE06, by 30 to 57%. The 5 d⁷ and d⁸ ions of Co, Ni and Cu, whose orbital term is left out, were all too large, by 15 to 216%. For nuclei other than transition-metal guests' own, the method passed its check against 73 measured couplings of 45 centres: HSE06's median error in a coupling's size was 7%, with 65 within 30%. DD-PBE0's was 7%, r²SCAN's 10% and PBEsol's 19%. HSE06's median error in 16 measured quadrupole couplings' sizes was 8%, and 58 of 71 centres had the point group of their source's model. Signs weren't checked, and many of the measured values were read from abstracts or from others' tables. Another 8 measured centres have no finished calculation.", "known_error": "In tests in HSE06 on a few centres, the largest coupling of the atom with the most spin changed by up to 7% in a cell twice as large (5 centres, in SiC, AlN, Si₃N₄ and HfO₂), by up to 3% with a higher cutoff and finer grids (9 centres), and by under 1% when relaxed further (10). In the first two of those tests, weaker couplings changed by up to 11% and 6%. All of those were at the Γ point. For five more centres in smaller cells of InGaZnO₄, In₂O₃ and ZnO, three of them at a mean-value point, the higher cutoff and finer grids changed none by over 4%. In narrower gaps the spin reaches further, and the errors are larger: for Se⁺ in Si, in PBEsol, 512 sites on a mesh changed the nearest Si's coupling by about 20%, and a weaker one by over a factor of two. Each PAW file was tested on a few small radicals or free ions, against all-electron X2C in PySCF in the same functional, with the coupling's operator by our own code. Each isotope below has VASP's error in a for the worst test with s-like spin, and for the worst with pure p or d spin, whose a comes from polarisation alone, where there was such a test. Those errors are percentages of the all-electron HSE06 value, and a positive one lies on the side away from zero. With p or d spin, much of r²SCAN's and PBEsol's difference from HSE06 in a is this error in the core's treatment, so b and the atoms' spins compare the functionals more fairly. The field gradients weren't tested in that way. Quadrupole couplings of B, Zn, Ga, Ge and In may be somewhat off. Searching 61 defects again, with three times the random moves, found a lower state at 7 of their 183 stable charges (4%).", "definitions": "Couplings are for H = S·A·I, with the state's whole spin S, and include the sign of the isotope's magnetic moment. The isotropic part a is the contact term. The axial part b is half of the dipolar principal value of largest size, so an axial tensor has a + 2b along its axis and a − b across it. At g = 2, 28.0 MHz splits a line by 1 mT. Vzz is the electric field gradient's principal value of largest size, and η is |Vxx − Vyy|/|Vzz|. In the methods other than HSE06, b and Vzz are from the principal values whose axes lie nearest to HSE06's. An atom's spin is the net spin, in electrons, of all the space that is nearer to it than to any other atom, so a vacancy's is shared among its neighbours. The parts by angular momentum are those within its PAW sphere, which misses much of a diffuse orbital and can take in some of a neighbour's. Places are in Å from the defect's middle. They and the axes are in the Cartesian frame of the primitive cell below. A small v is a vacancy.", "notes": ["In the search this charge was never the lowest, at any Fermi level in the gap, so it would be seen only out of equilibrium, as after light or irradiation.", "Spin lies in the d shell of Hf. Except in high-spin d⁵ and octahedral d³, the missing orbital term can change its couplings by up to a factor of three, or even their sign."], "structure_in_HSE06": {"in_words": "One La lies on a 7-fold site of Hf, with 7 O at 2.24 to 2.48 Å and 1 H at 2.83 Å. One H lies between the sites, with 1 O at 0.98 Å. Those two atoms are 2.83 Å apart.", "atoms_as_element_x_y_z_spin": ["La -0.18 -0.11 -1.40 0.00", "H 0.18 0.11 1.40 0.01", "O 0.49 -0.69 0.92 0.01", "O 0.98 1.70 1.62 0.04", "O 1.77 0.90 -0.96 0.02", "O 0.94 -1.94 -2.04 0.00", "O -1.04 1.41 -2.88 0.00", "Hf 2.47 0.37 0.86 0.32", "O -1.45 -1.33 -3.07 0.00", "O -1.45 1.46 -0.05 0.00", "O -1.87 -1.42 -0.22 0.00", "O -1.77 1.24 2.52 0.00", "O 0.00 -1.78 3.27 0.00", "Hf -0.75 -2.43 1.35 0.00", "Hf -0.69 2.85 1.32 0.01", "Hf -1.14 -0.22 3.95 0.00", "O 0.59 0.85 4.19 0.00", "O -2.27 -1.24 2.32 0.00"]}, "spin_on_all_atoms_by_element": {"HSE06": {"H": 0.01, "Hf": 0.64, "La": 0.0, "O": 0.34}, "DD-PBE0": {"H": 0.01, "Hf": 0.64, "La": 0.0, "O": 0.35}, "r²SCAN": {"H": 0.01, "Hf": 0.64, "La": 0.0, "O": 0.34}, "PBEsol": {"H": 0.01, "Hf": 0.62, "La": 0.01, "O": 0.36}}, "isotopes": {"¹H": {"I": "1/2", "γ/2π_MHz/T": 42.577, "natural_abundance_percent": 99.9885, "tests_on_radicals": {"with s-like spin": {"all_electron_a_in_HSE06_MHz": 1440, "VASP's_error_percent": {"HSE06": 0, "r²SCAN": 1, "PBEsol": 0}}}}, "¹³⁹La": {"I": "7/2", "γ/2π_MHz/T": 6.061, "Q_barn": 0.2, "natural_abundance_percent": 99.91, "tests_on_radicals": {"with pure d spin": "none", "with s-like spin": {"all_electron_a_in_HSE06_MHz": 2920, "VASP's_error_percent": {"HSE06": -8, "r²SCAN": -11, "PBEsol": -17}}, "VASP's_error_in_b_in_HSE06_percent": -2}}, "¹⁷⁷Hf": {"I": "7/2", "γ/2π_MHz/T": 1.728, "Q_barn": 3.37, "natural_abundance_percent": 18.6, "tests_on_radicals": {"with pure d spin": "none", "with s-like spin": {"all_electron_a_in_HSE06_MHz": 511, "VASP's_error_percent": {"HSE06": 10, "r²SCAN": 10, "PBEsol": 12}}, "VASP's_error_in_b_in_HSE06_percent": -7}}, "¹⁷O": {"I": "5/2", "γ/2π_MHz/T": -5.774, "Q_barn": -0.0256, "natural_abundance_percent": 0.038, "tests_on_radicals": {"with s-like spin": {"all_electron_a_in_HSE06_MHz": -275, "VASP's_error_percent": {"HSE06": 3, "r²SCAN": 15, "PBEsol": 6}}, "with pure p spin": {"all_electron_a_in_HSE06_MHz": -58.8, "VASP's_error_percent": {"HSE06": 5, "r²SCAN": 69, "PBEsol": 19}}, "VASP's_error_in_b_in_HSE06_percent": 2}}}, "about_the_shells": "No symmetry was imposed on the runs. The approximate point group has those of the crystal's operations that keep the nearby atoms within 0.07 Å (0.2 Å in a flexible network, if its bonds match), and the main spins and their couplings within 15%, in HSE06 or on a mesh if one was run. Spins and tensors are averaged over it, since the supercell and its k-point often have less symmetry than the defect. Where they split like nuclei by more than that, the group found is too low. A shell is the nuclei of one element that lie about as far from the defect's middle and whose principal values match within about 5% of the largest, by symmetry or by chance. Its values are their mean, and its place, neighbours and axis are those of one of them. Only the defect's own atoms, those with the most spin and the most strongly coupled are given, and none that lies nearly as close to the defect's image in the next cell. The values are for one frozen structure, whose spin can be gathered on fewer atoms than ESR finds. A real centre that hops or tunnels between like distortions shows their average, and one on another of the host's sites may differ.", "approximate_point_group": "C1", "shells": [{"nucleus": "¹H", "count": 1, "role": "the defect's own", "place_Å": "0.18 0.11 1.40", "from_the_nearest_atom_with_the_most_spin_Å": 2.37, "neighbours": "1 O at 0.98 Å, 1 Hf at 2.37 Å and 1 La at 2.83 Å", "spin_on_each_atom": {"HSE06": 0.012, "DD-PBE0": 0.012, "r²SCAN": 0.011, "PBEsol": 0.013}, "spin_in_its_sphere_in_HSE06": {"s": 0.002}, "isotropic_a_MHz": {"HSE06": 6.58, "DD-PBE0": 6.64, "r²SCAN": 6.97, "PBEsol": 6.22}, "axial_b_MHz": {"HSE06": 2.23, "DD-PBE0": 2.19, "r²SCAN": 2.04, "PBEsol": 1.85}, "principal_values_in_HSE06_MHz": [11.0, 4.9, 3.8], "axis_of_b_in_HSE06": "0.96 0.19 -0.21"}, {"nucleus": "¹³⁹La", "count": 1, "role": "the defect's own", "place_Å": "-0.18 -0.11 -1.40", "from_the_nearest_atom_with_the_most_spin_Å": 3.51, "neighbours": "7 O at 2.24 to 2.48 Å and 1 H at 2.83 Å", "spin_on_each_atom": {"HSE06": 0.003, "DD-PBE0": 0.004, "r²SCAN": 0.004, "PBEsol": 0.005}, "spin_in_its_sphere_in_HSE06": {"d": 0.002}, "isotropic_a_MHz": {"HSE06": -2.11, "DD-PBE0": -2.16, "r²SCAN": -2.0, "PBEsol": -2.31}, "axial_b_MHz": {"HSE06": 0.76, "DD-PBE0": 0.79, "r²SCAN": 0.83, "PBEsol": 1.07}, "principal_values_in_HSE06_MHz": [-3.1, -2.64, -0.6], "axis_of_b_in_HSE06": "-0.66 0.72 0.22"}, {"nucleus": "¹⁷⁷Hf", "count": 1, "role": "the one with the most spin in HSE06", "place_Å": "2.47 0.37 0.86", "neighbours": "7 O at 2.03 to 2.26 Å and 1 H at 2.37 Å", "spin_on_each_atom": {"HSE06": 0.318, "DD-PBE0": 0.312, "r²SCAN": 0.295, "PBEsol": 0.253}, "spin_in_its_sphere_in_HSE06": {"s": 0.002, "p": 0.003, "d": 0.281}, "isotropic_a_MHz": {"HSE06": -20.2, "DD-PBE0": -17.3, "r²SCAN": -20.2}, "axial_b_MHz": {"HSE06": 7.4, "DD-PBE0": 7.53, "r²SCAN": 5.51, "PBEsol": 6.57}, "principal_values_in_HSE06_MHz": [-32.1, -23.1, -5.39], "axis_of_b_in_HSE06": "0.05 1.00 -0.06"}, {"nucleus": "¹⁷⁷Hf", "count": 1, "place_Å": "4.42 2.81 1.29", "from_the_nearest_atom_with_the_most_spin_Å": 3.15, "neighbours": "7 O at 2.07 to 2.27 Å", "spin_on_each_atom": {"HSE06": 0.186, "DD-PBE0": 0.184, "r²SCAN": 0.179, "PBEsol": 0.16}, "spin_in_its_sphere_in_HSE06": {"s": 0.001, "p": 0.003, "d": 0.155}, "isotropic_a_MHz": {"HSE06": -19.9, "DD-PBE0": -18.7, "r²SCAN": -26.3, "PBEsol": -11.5}, "axial_b_MHz": {"HSE06": 6.6, "DD-PBE0": 6.72, "r²SCAN": 5.76, "PBEsol": 6.13}, "principal_values_in_HSE06_MHz": [-28.4, -24.5, -6.67], "axis_of_b_in_HSE06": "0.97 0.24 0.08"}, {"nucleus": "¹⁷⁷Hf", "count": 1, "place_Å": "4.89 4.97 -1.32", "from_the_nearest_atom_with_the_most_spin_Å": 5.64, "neighbours": "7 O at 2.04 to 2.24 Å", "spin_on_each_atom": {"HSE06": 0.008, "DD-PBE0": 0.008, "r²SCAN": 0.01, "PBEsol": 0.012}, "spin_in_its_sphere_in_HSE06": {"d": 0.007}, "isotropic_a_MHz": {"HSE06": 14.0, "DD-PBE0": 14.3, "r²SCAN": 12.8, "PBEsol": 14.9}, "axial_b_MHz": {"HSE06": -0.38, "DD-PBE0": -0.39, "r²SCAN": -0.38, "PBEsol": -0.49}, "principal_values_in_HSE06_MHz": [14.5, 14.1, 13.2], "axis_of_b_in_HSE06": "0.66 0.01 0.75"}, {"nucleus": "¹⁷⁷Hf", "count": 1, "place_Å": "4.00 -0.23 3.91", "from_the_nearest_atom_with_the_most_spin_Å": 3.46, "neighbours": "7 O at 2.05 to 2.26 Å", "spin_on_each_atom": {"HSE06": 0.016, "DD-PBE0": 0.016, "r²SCAN": 0.019, "PBEsol": 0.023}, "spin_in_its_sphere_in_HSE06": {"d": 0.016}, "isotropic_a_MHz": {"HSE06": 12.4, "DD-PBE0": 12.4, "r²SCAN": 9.34, "PBEsol": 11.4}, "axial_b_MHz": {"HSE06": -0.43, "DD-PBE0": -0.44, "r²SCAN": -0.43, "PBEsol": -0.59}, "principal_values_in_HSE06_MHz": [13.0, 12.6, 11.5], "axis_of_b_in_HSE06": "0.52 0.58 0.63"}, {"nucleus": "¹⁷O", "count": 1, "place_Å": "4.11 1.35 -0.17", "from_the_nearest_atom_with_the_most_spin_Å": 2.18, "neighbours": "4 Hf at 2.09 to 2.38 Å", "spin_on_each_atom": {"HSE06": 0.077, "DD-PBE0": 0.077, "r²SCAN": 0.074, "PBEsol": 0.069}, "spin_in_its_sphere_in_HSE06": {"p": 0.013}, "isotropic_a_MHz": {"HSE06": -0.23, "DD-PBE0": -0.28, "r²SCAN": -5.25}, "core's_part_of_a_in_HSE06_MHz": 2.67, "axial_b_MHz": {"HSE06": -6.0, "DD-PBE0": -5.98, "r²SCAN": -5.78, "PBEsol": -5.1}, "principal_values_in_HSE06_MHz": [-12.2, 7.07, 4.47], "axis_of_b_in_HSE06": "-0.66 0.70 0.27", "quadrupole_coupling_eQVzz/h_MHz": {"HSE06": 0.97, "DD-PBE0": 0.95, "r²SCAN": 0.93, "PBEsol": 0.84}, "η_in_HSE06": 0.8}, {"nucleus": "¹⁷O", "count": 1, "place_Å": "3.42 1.29 2.55", "from_the_nearest_atom_with_the_most_spin_Å": 2.15, "neighbours": "4 Hf at 2.12 to 2.22 Å", "spin_on_each_atom": {"HSE06": 0.048, "DD-PBE0": 0.048, "r²SCAN": 0.046, "PBEsol": 0.043}, "spin_in_its_sphere_in_HSE06": {"p": 0.007}, "isotropic_a_MHz": {"HSE06": -2.19, "DD-PBE0": -2.2, "r²SCAN": -5.63, "PBEsol": -1.01}, "core's_part_of_a_in_HSE06_MHz": 1.38, "axial_b_MHz": {"HSE06": -3.33, "DD-PBE0": -3.32, "r²SCAN": -3.31, "PBEsol": -3.0}, "principal_values_in_HSE06_MHz": [-8.85, 1.3, 0.96], "axis_of_b_in_HSE06": "-0.43 0.67 -0.60", "quadrupole_coupling_eQVzz/h_MHz": {"HSE06": -0.96, "DD-PBE0": -0.96, "r²SCAN": -0.96, "PBEsol": -0.88}, "η_in_HSE06": 0.78}], "agreement_between_methods": {"about": "Each is against HSE06. The overlap is 1 − Σ|s − s′|/Σ(|s| + |s′|) over all atoms, and is 1 where their spins are the same. The counts and the mean are over the shells above that have a principal value of 5 MHz or more in HSE06, and the mean is of the changes' sizes, in the principal value whose axis lies nearest to that of HSE06's largest. DD-PBE0 has nearly HSE06's share of exact exchange in this host, so their agreement is little test.", "DD-PBE0": {"overlap_of_the_atoms'_spins": 0.99, "shells_with_the_same_sign_of_a": "7 of 7", "same_strongest_shell": true, "mean_change_in_the_largest_principal_value_percent": 2}, "r²SCAN": {"overlap_of_the_atoms'_spins": 0.96, "shells_with_the_same_sign_of_a": "7 of 7", "same_strongest_shell": false, "mean_change_in_the_largest_principal_value_percent": 19}, "PBEsol": {"overlap_of_the_atoms'_spins": 0.88, "shells_with_the_same_sign_of_a": "5 of 7", "same_strongest_shell": false, "mean_change_in_the_largest_principal_value_percent": 25}}, "host_crystal": {"space_group": "P2_1/c", "primitive_cell_Å": ["5.1136 0.0000 -0.0068", "0.0000 5.1816 0.0000", "-0.8647 0.0000 5.2237"], "supercell_matrix": [[-1, 2, -1], [1, 2, 1], [2, -1, -1]], "nearest_image_Å": 12.4}, "run_times": ["a rough start in PBEsol or PBEsol+U, an HSE06 relaxation, and the couplings in HSE06 and then in the three other methods, in VASP (145 atoms): 10,679 s on 16 vCPUs (AMD EPYC)."]}